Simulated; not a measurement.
{"formula": "YZrRuIr", "space_group": "P4mm", "property": "Mössbauer parameters", "of": {"nucleus": "99Ru"}, "method": {"name": "r²SCAN", "program": "dft", "known_error": "In our tests its isomer shifts missed 11 measured ones by 0.06 mm/s on average, of a range of 1.9."}, "notes": ["The parameters are for atoms at rest. Velocities are for the γ ray of 89.4 keV. The coupling is eQVzz, for the excited level's tabulated quadrupole moment Q of +231 mb (Stone, IAEA, INDC(NDS)-0833, 2021).", "The isomer shift is against Ru metal, from the density at the nucleus by a straight line that is fitted to the measured shifts of 11 sites. Four of those are complex ions, which we calculated in salts of our own choice. We haven't compared this nucleus's calculated couplings with measured ones.", "Spin–orbit coupling is left out, which can move the gradients at and beside Ir. In our tests it moved some heavy elements' by next to nothing, and Bi's in Bi₂Se₃ by over half."], "values": {"sites": {"Ru": {"isomer_shift_mm_per_s": -0.11, "quadrupole_coupling_mm_per_s": 0.2, "Vzz_1e21_V_per_m2": 2.6, "asymmetry": 0, "Vzz_axis": "along c (towards a neighbouring Ir)"}}}, "structure": {"cell": {"a": 3.341, "c": 6.704}, "sites": [["Y", "1a", 0, 0, 0], ["Zr", "1a", 0, 0, 0.4963], ["Ru", "1b", 0.5, 0.5, 0.2709], ["Ir", "1b", 0.5, 0.5, 0.7292]], "relaxed_in": "r²SCAN", "starting_structure": "a calculated one from the Alexandria database"}, "ground_state": {"method": "r²SCAN", "program": "dft", "energy_above_hull_meV_per_atom": 41, "magnetic_order": "none"}, "notes_on_the_results": {"notes": ["By Löwdin's projections, Ru's d orbitals hold 7.48 electrons, and dxy + dx²−y² − (dxz + dyz)/2 − dz² is −0.01, with z along the axis of Vzz. These counts move charge from anions to cations, so they compare only between sites with like neighbours, and to about 0.03 electron. A positive imbalance makes Vzz more positive, but uneven p orbitals, which aren't counted, often outweigh it."]}, "run_times": {"this_property": ["r²SCAN single point with electric field gradients (4 atoms, 13,750 k-points): 27 s on 16 vCPUs (AMD EPYC).", "r²SCAN single point with electric field gradients (4 atoms, 5,202 k-points): 26 s on 4 vCPUs (AMD EPYC).", "r²SCAN single point (4 atoms, 2,744 k-points): 29 s on 4 vCPUs (AMD EPYC).", "Together these used 11 vCPU-minutes."]}}